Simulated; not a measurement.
{"formula": "Rb2Na4Co2O5", "space_group": "P4_2/mnm", "property": "infrared spectrum", "method": {"name": "r²SCAN+U (U = 2.3 eV on Co), from the harmonic vibrations at Γ and the Born charges, with those charges from Berry phases, and with the electronic permittivity in HSE06", "program": "dft", "known_error": "In our tests of r²SCAN on 200 measured infrared and Raman lines of 41 crystals, half of the frequencies were within 1.6% and nine in ten within 7%, soft ones worst, but no intensity was compared with a measurement; none of those tests was on a magnet."}, "notes": ["In our tests HSE06's electronic permittivity was 5% below the measured one in MnO, and 7 to 25% below PBEsol+U's in four oxides.", "By symmetry, the optical modes are 5A1g + 4B1g + 6B2g + 9Eg, seen in Raman spectra alone; 6A2u + 12Eu, seen in infrared spectra alone; and 2A1u + 3A2g + 6B1u + B2u, seen in neither.", "Only a few kinds of bond are examined in naming a mode's motion, so it may also stretch others.", "The magnetic order has less symmetry than the atoms, and the modes are averaged over its domains, so any splitting that it causes is left out.", "The lines are at their harmonic, transverse frequencies. Stability away from Γ wasn't calculated. Intensities are areas, averaged over directions and for a mole of the formula as it's written. A relative one has the largest as 100, and is null where symmetry forbids the line. Brackets give the direction of the field that is absorbed. Only the main shares of the kinetic energy are given.", "The remaining notes are on the crystal's structure and ground state.", "In our tests on oxides, the gap in r²SCAN with a U missed measured ones by 0.5 eV on average, and was about as often too wide as too narrow.", "r²SCAN+U can choose the wrong magnetic order, or give one to a crystal that really has none."], "caution": "Some of these results are doubtful; see the notes after them.", "structure": {"cell": {"a": 6.44, "c": 10.134}, "sites": [["Rb", "4f", 0.304, 0.304, 0], ["Na", "4d", 0, 0.5, 0.25], ["Na", "4e", 0, 0, 0.2234], ["Co", "4g", 0.2098, 0.7902, 0], ["O", "2a", 0, 0, 0], ["O", "8j", 0.2213, 0.2213, 0.3322]], "relaxed_in": "r²SCAN+U (U = 2.3 eV on Co)", "starting_structure": "a measured one from the Crystallography Open Database"}, "values": {"infrared_active_lines": 18, "strongest_line_cm-1": 612, "its_intensity_km_per_mol": 1464, "total_intensity_km_per_mol": 4719, "highest_polar_longitudinal_frequency_cm-1": 716, "lines": [{"frequency_cm-1": 9, "symmetry": "Eg", "relative_intensity": null, "raman_active": true, "kinetic_energy": "Rb 75%"}, {"frequency_cm-1": 41, "symmetry": "A2u (∥ c)", "relative_intensity": 6, "raman_active": false, "kinetic_energy": "Rb 57%, Co 25%, O 16%"}, {"frequency_cm-1": 52, "symmetry": "B1u", "relative_intensity": null, "raman_active": false, "kinetic_energy": "Rb 98%"}, {"frequency_cm-1": 61, "symmetry": "Eu (⊥ c)", "relative_intensity": 0, "raman_active": false, "kinetic_energy": "Rb 76%"}, {"frequency_cm-1": 61, "symmetry": "Eg", "relative_intensity": null, "raman_active": true, "kinetic_energy": "O 58%, Na 41%"}, {"frequency_cm-1": 64, "symmetry": "B1g", "relative_intensity": null, "raman_active": true, "kinetic_energy": "Rb 81%"}, {"frequency_cm-1": 77, "symmetry": "A2g", "relative_intensity": null, "raman_active": false, "kinetic_energy": "Rb 86%"}, {"frequency_cm-1": 82, "symmetry": "Eg", "relative_intensity": null, "raman_active": true, "kinetic_energy": "Co 38%, Na 30%, Rb 21%"}, {"frequency_cm-1": 91, "symmetry": "B1u", "relative_intensity": null, "raman_active": false, "kinetic_energy": "Co 64%, O 36%", "motion": "shifts Co₂O₅ groups"}, {"frequency_cm-1": 99, "symmetry": "Eu (⊥ c)", "relative_intensity": 6, "raman_active": false, "kinetic_energy": "Rb 53%, Na 23%, O 21%"}, {"frequency_cm-1": 107, "symmetry": "B2g", "relative_intensity": null, "raman_active": true, "kinetic_energy": "Rb 93%"}, {"frequency_cm-1": 107, "symmetry": "A1g", "relative_intensity": null, "raman_active": true, "kinetic_energy": "Rb 96%"}, {"frequency_cm-1": 115, "symmetry": "Eu (⊥ c)", "relative_intensity": 10, "raman_active": false, "kinetic_energy": "Na 91%"}, {"frequency_cm-1": 117, "symmetry": "Eg", "relative_intensity": null, "raman_active": true, "kinetic_energy": "Na 58%, O 21%, Co 19%"}, {"frequency_cm-1": 120, "symmetry": "B1g", "relative_intensity": null, "raman_active": true, "kinetic_energy": "Co 50%, O 31%, Na 15%", "motion": "turns Co₂O₅ groups"}, {"frequency_cm-1": 142, "symmetry": "Eu (⊥ c)", "relative_intensity": 0, "raman_active": false, "kinetic_energy": "Co 63%, O 16%", "motion": "shifts Co₂O₅ groups"}, {"frequency_cm-1": 147, "symmetry": "A1u", "relative_intensity": null, "raman_active": false, "kinetic_energy": "O 68%, Na 32%", "motion": "bends Co₂O₅ groups"}, {"frequency_cm-1": 151, "symmetry": "A2u (∥ c)", "relative_intensity": 3, "raman_active": false, "kinetic_energy": "Na 73%, O 27%"}, {"frequency_cm-1": 158, "symmetry": "A2g", "relative_intensity": null, "raman_active": false, "kinetic_energy": "Co 78%", "motion": "turns Co₂O₅ groups"}, {"frequency_cm-1": 170, "symmetry": "Eu (⊥ c)", "relative_intensity": 16, "raman_active": false, "kinetic_energy": "Co 51%, Na 35%"}, {"frequency_cm-1": 171, "symmetry": "B2g", "relative_intensity": null, "raman_active": true, "kinetic_energy": "Na 93%"}, {"frequency_cm-1": 173, "symmetry": "A1u", "relative_intensity": null, "raman_active": false, "kinetic_energy": "Na 68%, O 32%"}, {"frequency_cm-1": 178, "symmetry": "B1g", "relative_intensity": null, "raman_active": true, "kinetic_energy": "Na 79%"}, {"frequency_cm-1": 182, "symmetry": "Eg", "relative_intensity": null, "raman_active": true, "kinetic_energy": "Na 77%, O 22%"}, {"frequency_cm-1": 187, "symmetry": "B1u", "relative_intensity": null, "raman_active": false, "kinetic_energy": "O 77%", "motion": "bends Co₂O₅ groups"}, {"frequency_cm-1": 199, "symmetry": "B1u", "relative_intensity": null, "raman_active": false, "kinetic_energy": "Na 56%, O 42%"}, {"frequency_cm-1": 203, "symmetry": "Eu (⊥ c)", "relative_intensity": 3, "raman_active": false, "kinetic_energy": "Na 80%, O 19%"}, {"frequency_cm-1": 205, "symmetry": "A2u (∥ c)", "relative_intensity": 3, "raman_active": false, "kinetic_energy": "Na 51%, O 36%"}, {"frequency_cm-1": 205, "symmetry": "A1g", "relative_intensity": null, "raman_active": true, "kinetic_energy": "O 65%, Co 23%", "motion": "bends Co₂O₅ groups"}, {"frequency_cm-1": 209, "symmetry": "Eg", "relative_intensity": null, "raman_active": true, "kinetic_energy": "O 71%, Na 29%", "motion": "turns Co₂O₅ groups"}, {"frequency_cm-1": 211, "symmetry": "Eg", "relative_intensity": null, "raman_active": true, "kinetic_energy": "Na 91%"}, {"frequency_cm-1": 217, "symmetry": "Eu (⊥ c)", "relative_intensity": 4, "raman_active": false, "kinetic_energy": "O 75%, Na 18%", "motion": "bends Co₂O₅ groups"}, {"frequency_cm-1": 226, "symmetry": "Eu (⊥ c)", "relative_intensity": 11, "raman_active": false, "kinetic_energy": "Na 60%, O 23%"}, {"frequency_cm-1": 229, "symmetry": "B1g", "relative_intensity": null, "raman_active": true, "kinetic_energy": "O 63%, Co 33%", "motion": "bends Co₂O₅ groups"}, {"frequency_cm-1": 240, "symmetry": "A2u (∥ c)", "relative_intensity": 28, "raman_active": false, "kinetic_energy": "O 76%, Co 20%", "motion": "bends Co₂O₅ groups"}, {"frequency_cm-1": 248, "symmetry": "B2u", "relative_intensity": null, "raman_active": false, "kinetic_energy": "O 100%", "motion": "bends Co₂O₅ groups"}, {"frequency_cm-1": 250, "symmetry": "A1g", "relative_intensity": null, "raman_active": true, "kinetic_energy": "Na 44%, O 33%, Co 22%"}, {"frequency_cm-1": 252, "symmetry": "B2g", "relative_intensity": null, "raman_active": true, "kinetic_energy": "Co 62%, O 24%", "motion": "stretches Co–O symmetrically"}, {"frequency_cm-1": 263, "symmetry": "Eu (⊥ c)", "relative_intensity": 17, "raman_active": false, "kinetic_energy": "O 80%", "motion": "bends Co₂O₅ groups"}, {"frequency_cm-1": 275, "symmetry": "B2g", "relative_intensity": null, "raman_active": true, "kinetic_energy": "Na 86%"}, {"frequency_cm-1": 281, "symmetry": "A2g", "relative_intensity": null, "raman_active": false, "kinetic_energy": "O 90%", "motion": "bends Co₂O₅ groups"}, {"frequency_cm-1": 282, "symmetry": "Eu (⊥ c)", "relative_intensity": 20, "raman_active": false, "kinetic_energy": "Na 57%, O 41%"}, {"frequency_cm-1": 283, "symmetry": "Eg", "relative_intensity": null, "raman_active": true, "kinetic_energy": "Na 66%, O 27%"}, {"frequency_cm-1": 298, "symmetry": "A1g", "relative_intensity": null, "raman_active": true, "kinetic_energy": "Co 50%, Na 43%"}, {"frequency_cm-1": 304, "symmetry": "B2g", "relative_intensity": null, "raman_active": true, "kinetic_energy": "O 71%, Co 23%", "motion": "bends Co₂O₅ groups"}, {"frequency_cm-1": 340, "symmetry": "A2u (∥ c)", "relative_intensity": 32, "raman_active": false, "kinetic_energy": "Na 50%, O 49%"}, {"frequency_cm-1": 365, "symmetry": "B1u", "relative_intensity": null, "raman_active": false, "kinetic_energy": "O 67%, Na 32%", "motion": "bends Co₂O₅ groups"}, {"frequency_cm-1": 568, "symmetry": "Eu (⊥ c)", "relative_intensity": 55, "raman_active": false, "kinetic_energy": "O 89%", "motion": "stretches Co–O"}, {"frequency_cm-1": 612, "symmetry": "A2u (∥ c)", "relative_intensity": 100, "raman_active": false, "kinetic_energy": "O 79%, Co 20%", "motion": "stretches Co–O antisymmetrically"}, {"frequency_cm-1": 618, "symmetry": "Eg", "relative_intensity": null, "raman_active": true, "kinetic_energy": "O 77%, Co 23%", "motion": "stretches Co–O antisymmetrically"}, {"frequency_cm-1": 618, "symmetry": "A1g", "relative_intensity": null, "raman_active": true, "kinetic_energy": "O 97%", "motion": "stretches Co–O symmetrically"}, {"frequency_cm-1": 653, "symmetry": "B2g", "relative_intensity": null, "raman_active": true, "kinetic_energy": "O 94%", "motion": "stretches Co–O symmetrically"}, {"frequency_cm-1": 673, "symmetry": "B1u", "relative_intensity": null, "raman_active": false, "kinetic_energy": "O 77%, Co 23%", "motion": "stretches Co–O antisymmetrically"}, {"frequency_cm-1": 673, "symmetry": "Eu (⊥ c)", "relative_intensity": 8, "raman_active": false, "kinetic_energy": "O 96%", "motion": "stretches Co–O antisymmetrically"}]}, "ground_state": {"method": "r²SCAN+U", "program": "dft", "energy_above_hull_meV_per_atom": 0, "magnetic_order": "antiferromagnetic"}, "notes_on_the_results": {"notes": ["The Born charges, as means over directions and each element's atoms, are 1.17 for Rb, 1.02 for Na, 1.40 for Co and −1.85 for O. A line's dipole needn't follow from the mean Born charges, since their principal values run from −0.57 to 3.12 for Co and from −2.94 to −1.09 for O.", "The lowest vibration at Γ, at 9 cm⁻¹, is too near zero to tell whether the crystal would distort."]}, "run_times": {"this_property": ["r²SCAN+U finite-difference Γ-point phonons with their ground state (26 atoms, 36 k-points, spin-polarised): 16 min on 16 vCPUs (AMD EPYC).", "r²SCAN+U single point with Berry-phase polarisation, 23 runs (26 atoms, 75 k-points, spin-polarised): 27 to 78 s each on 16 vCPUs (AMD EPYC), summing to 20 min.", "HSE06 single point (26 atoms, 18 k-points, spin-polarised): 5.5 min on 16 vCPUs (AMD EPYC).", "HSE06 DFPT permittivity and Born charges with their ground state (26 atoms, 18 k-points, further k-points of its own for the field's response, spin-polarised): 6.2 min on 32 vCPUs (AMD EPYC).", "Together these used 14 vCPU-hours."]}}